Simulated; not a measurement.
{"formula": "Mg3Pd4Bi", "space_group": "R-3m", "property": "optical response and colour of a metal", "method": {"name": "r²SCAN", "program": "dft", "known_error": "In our tests on 21 metals, its reflectance near 633 nm missed the measured one by 4 percentage points in the median, but by 19 to 28 in copper, TiN and AuAl₂, and in an earlier test by 38 in VN."}, "notes": ["The spectrum is that of independent particles, without local fields or spin–orbit coupling. The free electrons' damping isn't calculated, but taken as 0.1 eV. The transitions between bands are smeared by 0.1 eV, and their lifetimes, which would smooth peaks and dips, are left out.", "A reflectance is a flat surface's at normal incidence, and the colour is that of its mirror reflection in daylight. They and ε are means over polarisations. The film is free-standing and has that mean ε, and the sunlight is AM1.5G. The sphere is far smaller than the wavelength, and a value for a range is a mean over photon energy.", "The lowest plasmon is taken as the first energy at which ε₁ rises through zero with an ε₂ under 2, or under 5 if that zero is sharp. The strongest peak of energy loss can lie far higher. Over 8 eV ε₁ often grazes zero, so the plasmon can be many eV wide, and another zero could have counted. Its energy hasn't been tested against measurement."], "values": {"unscreened_plasma_energy_of_free_electrons_eV": 5.0, "least_unscreened_plasma_energy_over_polarisations_eV": 4.43, "polarisation_of_plasmon_and_onset": "across c", "lowest_plasmon_eV": 11.37, "interband_onset_eV": null, "reflectance_percent": {"450 nm": 47, "550 nm": 52, "633 nm": 63, "650 nm": 65}, "permittivity_at_633_nm": {"ε1": -8.2, "ε2": 11}, "interband_ε2": {"0.5 eV": 73, "0.75 eV": 46, "1 eV": 37, "1.25 eV": 27, "1.5 eV": 22, "2 eV": 10, "3 eV": 10, "5 eV": 5.9}, "plasmonic_quality_−ε1/ε2_at_633_nm": 0.73, "colour_CIELAB": {"L*": 78, "a*": 5, "b*": 6, "C*": 8}, "sunlight_absorbed_by_an_opaque_piece_percent": 35, "daylight_through_a_10_nm_film_percent": 37, "width_of_hyperbolic_range_eV": 0.0, "absorption_of_a_small_sphere_in_water_um2_per_um3": {"400 to 700 nm": 23, "700 to 1350 nm": 4.6}, "mean_interband_ε2_from_800_to_2500_nm": 39}, "structure": {"cell": {"a": 4.556, "c": 22.742}, "sites": [["Mg", "3a", 0, 0, 0], ["Mg", "6c", 0, 0, 0.2538], ["Pd", "6c", 0, 0, 0.1183], ["Pd", "6c", 0, 0, 0.372], ["Bi", "3b", 0, 0, 0.5]], "relaxed_in": "r²SCAN", "starting_structure": "a calculated one from the Alexandria database"}, "ground_state": {"method": "r²SCAN", "program": "dft", "energy_above_hull_meV_per_atom": 29, "magnetic_order": "none"}, "notes_on_the_results": {"notes": ["The free electrons' plasma energy is 5.00 eV (5.3 across c and 4.4 along c). The plasmon is given for light polarised across c, where the crystal conducts best. That polarisation's ε₁ first rises through zero at 8.76 eV, but with an ε₂ of 2.8 that is too damped to count as a plasmon. With such a loss a zero counts only if its width is under a fifth of its energy, and this one's width is more than that energy. The lowest zero that is sharp, or has little loss, is the plasmon at 11.37 eV.", "For light polarised across c, the ε₂ of the transitions between bands is already over 1 at 0.3 eV, the lowest energy that is looked at, so no onset is given. A clear window, in which it stays under 1 just above the plasmon, is looked for only where the plasmon lies under 5 eV.", "The absorption of a small sphere of it in water has no strong, clear peak between 0.5 and 5 eV, but rises to 82 μm² per μm³ by 5 eV. The sphere's plasmon needs ε₁ near −3.5 and a small ε₂."]}, "run_times": {"this_property": ["r²SCAN single point with independent-particle optics (8 atoms, 500 k-points, 121 bands, k·p interpolation between the k-points): 64 s on 4 vCPUs (AMD EPYC)."]}}